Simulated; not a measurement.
{"formula": "Ba2Pt5Ag5", "space_group": "Pmmm", "property": "plasma frequency and Fermi velocity", "method": {"name": "r²SCAN", "program": "The DFT code and BoltzTraP2 26.3.1", "known_error": "In our tests on 28 metals, its plasma frequencies missed the measured ones by 13% in the median and were mostly too high, most of all in the magnets Fe and FeSn, at 1.7 and 2.6 times the measured."}, "notes": ["BoltzTraP2 interpolated the bands from 990 irreducible k-points. The sums over the Fermi surface are at 300 K, without spin–orbit coupling. The plasma frequency is Drude's, unscreened. All electrons are taken to have one mean free path λ, which isn't calculated. Correlations that make electrons heavier are left out."], "structure": {"cell": {"a": 4.495, "b": 5.619, "c": 9.754}, "sites": [["Ba", "1a", 0, 0, 0], ["Ba", "1g", 0, 0.5, 0.5], ["Pt", "1d", 0.5, 0, 0.5], ["Pt", "4v", 0.5, 0.251, 0.2548], ["Ag", "1f", 0.5, 0.5, 0], ["Ag", "2q", 0, 0, 0.3329], ["Ag", "2r", 0, 0.5, 0.1725]], "relaxed_in": "r²SCAN", "starting_structure": "a calculated one from the Alexandria database"}, "values": {"plasma_frequency_eV": 3.8, "rms_fermi_velocity_1e5_m_per_s": 6.13, "resistivity_times_mean_free_path_1e-16_ohm_m2": 21.8, "lowest_plasma_frequency_eV": 3.47, "highest_plasma_frequency_eV": 4.08, "resistivity_times_mean_free_path_along_best_axis_1e-16_ohm_m2": 21.3, "resistivity_times_mean_free_path_along_worst_axis_1e-16_ohm_m2": 22.7}, "ground_state": {"method": "r²SCAN", "program": "dft", "energy_above_hull_meV_per_atom": 28, "magnetic_order": "none"}, "notes_on_the_results": {"notes": ["The plasma frequency is 4.08 eV along a, 3.82 along b and 3.47 along c, with a root mean square of 3.80. On their own k-mesh, these sums have 0.30 states per eV and atom at the Fermi level.", "The resistivity times λ is 21.3 × 10⁻¹⁶ Ω m² along a, 21.5 along b and 22.7 along c, with a harmonic mean of 21.8."]}, "run_times": {"this_property": ["r²SCAN single point with band energies, 8 runs (12 atoms, 180 k-points): from 13 s (bands at 69 k-points) to 32 s (bands at 495 k-points) on 16 vCPUs, summing to 3.5 min.", "BoltzTraP2, band interpolation and Boltzmann transport, 4 runs (12 atoms, 8 bands): from 3 s (69 irreducible k-points) to 10 s (990 irreducible k-points) on 4 vCPUs (Intel Xeon), summing to 23 s.", "Together these used 58 vCPU-minutes."]}}